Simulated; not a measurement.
{"material": "PbZr₀.₇₅Hf₀.₂₅O₃/BiScO₃ on PbZr₀.₇₅Hf₀.₂₅O₃(001)", "family": "junctions of perovskite oxides", "design": {"substrate": "PbZr0.75Hf0.25O3", "face": "001", "first": "PbZr0.75Hf0.25O3", "second": "BiScO3"}, "junction": "PbZr₀.₇₅Hf₀.₂₅O₃/BiScO₃ on PbZr₀.₇₅Hf₀.₂₅O₃(001)", "structure": "perovskite", "substrate": "PbZr₀.₇₅Hf₀.₂₅O₃", "face": "(001)", "method": {"program": "dft", "version": "0.2.0 for most permittivities and relaxations of superlattices", "settings": "PAW at 520 eV. Each layer is relaxed in r²SCAN as a strained bulk crystal. Its band edges are those of a dielectric-dependent hybrid, which is PBE0 with its share of exact exchange set once to the inverse of the layer's electronic permittivity in r²SCAN. r²SCAN adds the shifts from a finer k-mesh and from spin–orbit coupling. The potentials at the atoms of an r²SCAN superlattice line up the two layers, whose middles are held while the interfaces relax, and the barriers are the mean of its two interfaces'."}, "check_against_measurements": {"summary": "The barrier for holes was compared with five measured junctions (Schafranek et al., 2011; Treske et al., 2015; Baniecki et al., 2017; Kim et al., 2019; Hoffmann et al., 2026), which are too few for a verdict. Two of the five are photoemission values that their authors think 0.3 and 0.4 eV too small, and two more junctions were left out since laboratories disagree. Its mean error was 0.58 eV in a value, more than the measured values' mean size of 0.34 eV, and 0.43 eV in a change between two junctions, which beats predicting no change (0.73 eV) only through one of the five. Two barriers calculated as 1.1 eV were measured as 0.16 and 0.30 eV, and one calculated as −0.54 eV as 0.15 eV. HSE06, which hadn't been chosen beforehand, did better on the same five, with 0.37 eV in a value and 0.16 eV in a change. The barrier for electrons did worse than predicting no change, with a mean error of 1.2 eV on six junctions, whose values were derived from valence offsets and gaps, or from tunnelling fits that their authors call underestimates (Kim et al., 2017 and 2019; Cho et al., 2021). Alloys and the gaps are unchecked.", "properties": {"barrier for holes": {"bar": "missed, with too few cases, an error in a change of 0.43 eV, against a bar of 0.35 and 0.73 for predicting no change, and an error in a value of 0.58 eV, against a bar of 0.17", "least_change_taken_as_resolved": "0.75 eV"}}, "failed": {"barrier for electrons": "an error in a change of 0.83 eV, against a bar of 0.13 and 0.27 for predicting no change"}}, "warnings": "An alloy is one small ordered cell, the interfaces are undoped, and the atoms don't vibrate. Whether a layer could be grown, or would relax its strain, separate or take another structure, is untested. Each bulk layer keeps a centre of inversion, so a ferroelectric is calculated unpolarised. The superlattice's free planes can polarise. In five junctions with a titanate, barring their moves in the plane changed the r²SCAN line-up by up to 0.05 eV. Relaxed in the DFT code's r²SCAN, eleven alloys' lattice constants lay from 0.1% below to 0.8% above the interpolated ones, so an alloy's strains can be out by that much. Two B cations in equal amounts are in rock-salt order, whose gap may be far from a random alloy's. The layers share an AO plane at one interface and a BO₂ plane at the other, and the barriers are the mean of the two. Those planes leave no charge even where the cations' valences differ, so any electron gas is left out.", "definitions": "The barrier for electrons is the second layer's conduction edge less the first's, and that for holes is the first's valence edge less the second's. Of the four methods, the last is the result, and the only one that the check against measurements speaks of. The substrate only sets the lattice in the plane. Strain is positive under tension, against a lattice that in an alloy is interpolated linearly between calculated ones.", "barriers_from_the_first_layer_into_the_second_eV": {"r²SCAN": {"electrons": -0.101, "holes": 0.158}, "HSE06": {"electrons": -0.058, "holes": 0.16}, "dielectric-dependent hybrid": {"electrons": -0.076, "holes": 0.154}, "that hybrid with spin–orbit coupling": {"electrons": -0.253, "holes": 0.178}}, "calculated_alignment": "staggered (type II)", "layers": [{"material": "PbZr₀.₇₅Hf₀.₂₅O₃", "is_an_ordered_model_of_an_alloy": true, "strains_along_the_cell_vectors_in_the_plane_percent": [0.0, 0.0], "principal_strains_in_the_plane_percent": [0.0, 0.0], "strain_along_the_growth_percent": -0.09, "mean_bonds_A": {"Zr–O": 2.106, "Hf–O": 2.092}, "mean_B_O_B_angles_degrees": {"in the plane": 157.8, "across the plane": 157.8}, "electronic_permittivity_r2scan": 5.89, "share_of_exact_exchange": 0.17, "orbitals_of_the_edges_r2scan": {"valence": {"O 2p": 0.765, "Pb 6s": 0.226}, "conduction": {"O 2s": 0.137, "O 2p": 0.06, "Zr 4s": 0.008, "Zr 5s": 0.009, "Zr 4d": 0.117, "Hf 5d": 0.027, "Pb 6p": 0.638}}, "gap_eV": {"r²SCAN": 3.133, "HSE06": 3.714, "dielectric-dependent hybrid": 3.841, "that hybrid with spin–orbit coupling": 3.499}, "structure_before_relaxing_A": {"symbols": ["O", "O", "O", "O", "O", "O", "O", "O", "O", "O", "O", "O", "Zr", "Zr", "Zr", "Hf", "Pb", "Pb", "Pb", "Pb"], "cell": [[5.838, 0.0, 0.0], [0.0, 5.838, 0.0], [0.0, 0.0, 8.256]], "positions": [[1.31355, 1.60545, -0.206404], [4.23255, 1.31355, 0.206404], [1.60545, 4.52445, -0.206404], [4.52445, 4.23255, 0.206404], [0.291894, 0.0, 2.064], [2.627106, 2.919, 2.064], [1.31355, 1.60545, 4.334404], [4.23255, 1.31355, 3.921596], [1.60545, 4.52445, 4.334404], [4.52445, 4.23255, 3.921596], [-0.291894, 0.0, 6.192], [3.210894, 2.919, 6.192], [0.0, 0.0, 0.0], [2.919, 2.919, 0.0], [0.0, 0.0, 4.128], [2.919, 2.919, 4.128], [2.919, 0.0, 2.064], [0.0, 2.919, 2.064], [2.919, 0.0, 6.192], [0.0, 2.919, 6.192]]}, "structure_after_relaxing_A": {"symbols": ["O", "O", "O", "O", "O", "O", "O", "O", "O", "O", "O", "O", "Zr", "Zr", "Zr", "Hf", "Pb", "Pb", "Pb", "Pb"], "cell": [[5.838, 0.0, 0.0], [0.0, 5.838, 0.0], [0.001694, -0.004081, 8.248509]], "positions": [[1.256953, 1.658265, 7.944858], [4.175277, 1.258274, 0.303949], [1.664418, 4.575645, 7.94456], [4.582742, 4.175654, 0.303651], [0.40477, 0.042722, 2.062655], [2.520965, 2.962998, 2.070658], [1.293114, 1.634818, 4.42918], [4.198327, 1.290336, 3.82138], [1.641367, 4.543583, 4.427129], [4.54658, 4.199101, 3.819329], [5.434924, -0.046803, 6.185854], [3.318729, 2.870921, 6.177851], [-0.0, -0.0, -0.0], [2.919, 2.919, -0.0], [0.000847, -0.00204, 4.124254], [2.919847, 2.91696, 4.124254], [2.958554, -0.07453, 2.069628], [-0.040822, 2.847525, 2.067033], [2.88114, 0.070449, 6.178881], [0.042516, 2.986394, 6.181476]]}}, {"material": "BiScO₃", "is_an_ordered_model_of_an_alloy": false, "strains_along_the_cell_vectors_in_the_plane_percent": [2.47, 2.47], "principal_strains_in_the_plane_percent": [2.47, 2.47], "strain_along_the_growth_percent": -2.15, "mean_bonds_A": {"Sc–O": 2.146}, "mean_B_O_B_angles_degrees": {"in the plane": 144.0, "across the plane": 139.9}, "electronic_permittivity_r2scan": 6.05, "share_of_exact_exchange": 0.165, "orbitals_of_the_edges_r2scan": {"valence": {"O 2p": 0.749, "Sc 3d": 0.029, "Bi 6s": 0.181, "Bi 6p": 0.033}, "conduction": {"O 2s": 0.136, "O 2p": 0.132, "Sc 3s": 0.005, "Sc 4s": 0.019, "Sc 3d": 0.178, "Bi 6p": 0.529}}, "gap_eV": {"r²SCAN": 3.19, "HSE06": 3.816, "dielectric-dependent hybrid": 3.919, "that hybrid with spin–orbit coupling": 3.423}, "structure_before_relaxing_A": {"symbols": ["O", "O", "O", "O", "O", "O", "O", "O", "O", "O", "O", "O", "Sc", "Sc", "Sc", "Sc", "Bi", "Bi", "Bi", "Bi"], "cell": [[5.838, 0.0, 0.0], [0.0, 5.838, 0.0], [0.0, 0.0, 7.939673]], "positions": [[1.31355, 1.60545, -0.198486], [4.23255, 1.31355, 0.198486], [1.60545, 4.52445, -0.198486], [4.52445, 4.23255, 0.198486], [0.291908, 0.0, 1.984918], [2.627092, 2.919, 1.984918], [1.31355, 1.60545, 4.168323], [4.23255, 1.31355, 3.77135], [1.60545, 4.52445, 4.168323], [4.52445, 4.23255, 3.77135], [-0.291908, 0.0, 5.954755], [3.210908, 2.919, 5.954755], [0.0, 0.0, 0.0], [2.919, 2.919, 0.0], [0.0, 0.0, 3.969837], [2.919, 2.919, 3.969837], [2.919, 0.0, 1.984918], [0.0, 2.919, 1.984918], [2.919, 0.0, 5.954755], [0.0, 2.919, 5.954755]]}, "structure_after_relaxing_A": {"symbols": ["O", "O", "O", "O", "O", "O", "O", "O", "O", "O", "O", "O", "Sc", "Sc", "Sc", "Sc", "Bi", "Bi", "Bi", "Bi"], "cell": [[5.838, 0.0, 0.0], [0.0, 5.838, 0.0], [0.0, 0.0, 7.883443]], "positions": [[1.083936, 1.803288, 7.44548], [4.002936, 1.115712, 0.437963], [1.835064, 4.722288, 7.44548], [4.754064, 4.034712, 0.437963], [0.69232, 0.191616, 1.970861], [2.22668, 3.110616, 1.970861], [1.083936, 1.803288, 4.379684], [4.002936, 1.115712, 3.503759], [1.835064, 4.722288, 4.379684], [4.754064, 4.034712, 3.503759], [5.14568, -0.191616, 5.912582], [3.61132, 2.727384, 5.912582], [0.0, 0.0, -0.0], [2.919, 2.919, -0.0], [0.0, 0.0, 3.941721], [2.919, 2.919, 3.941721], [2.947974, -0.191985, 1.970861], [-0.028974, 2.727015, 1.970861], [2.890026, 0.191985, 5.912582], [0.028974, 3.110985, 5.912582]]}}], "superlattice": {"thicknesses_A": {"BiScO₃": 21.7, "PbZr₀.₇₅Hf₀.₂₅O₃": 26.8}, "atoms_held": [1, 3, 6, 8, 11, 14, 17, 20, 23, 26, 29, 31, 34, 36, 39, 42, 45, 48, 51, 53, 56, 59, 63, 66, 70, 73, 76, 79, 82, 85, 89, 92, 95, 98, 102, 105, 108, 111, 115, 118], "structure_before_relaxing_A": {"symbols": ["O", "O", "O", "O", "O", "O", "O", "O", "O", "O", "O", "O", "O", "O", "O", "O", "O", "O", "O", "O", "O", "O", "O", "O", "O", "O", "O", "O", "O", "O", "O", "O", "O", "Sc", "Sc", "Sc", "Sc", "Sc", "Sc", "Sc", "Sc", "Sc", "Sc", "Sc", "Bi", "Bi", "Bi", "Bi", "Bi", "Bi", "Bi", "Bi", "Bi", "Bi", "Bi", "O", "O", "O", "O", "O", "O", "O", "O", "O", "O", "O", "O", "O", "O", "O", "O", "O", "O", "O", "O", "O", "O", "O", "O", "O", "O", "O", "O", "O", "O", "O", "O", "O", "O", "O", "O", "O", "O", "O", "Zr", "Zr", "Zr", "Zr", "Zr", "Zr", "Zr", "Zr", "Zr", "Zr", "Hf", "Hf", "Hf", "Pb", "Pb", "Pb", "Pb", "Pb", "Pb", "Pb", "Pb", "Pb", "Pb", "Pb", "Pb", "Pb"], "cell": [[5.838, 0.0, 0.0], [0.0, 5.838, 0.0], [0.005506, -0.013263, 48.487122]], "positions": [[1.089442, 1.790025, 48.04916], [1.083936, 1.803288, 7.44548], [1.083936, 1.803288, 15.328923], [4.002936, 1.115712, 8.321406], [4.002936, 1.115712, 16.204849], [1.84057, 4.709025, 48.04916], [1.835064, 4.722288, 7.44548], [1.835064, 4.722288, 15.328923], [4.754064, 4.034712, 8.321406], [4.754064, 4.034712, 16.204849], [0.69232, 0.191616, 1.970861], [0.69232, 0.191616, 9.854304], [0.69232, 0.191616, 17.737747], [2.22668, 3.110616, 1.970861], [2.22668, 3.110616, 9.854304], [2.22668, 3.110616, 17.737747], [1.083936, 1.803288, 4.379684], [1.083936, 1.803288, 12.263127], [1.083936, 1.803288, 20.14657], [4.002936, 1.115712, 3.503759], [4.002936, 1.115712, 11.387202], [4.002936, 1.115712, 19.270645], [1.835064, 4.722288, 4.379684], [1.835064, 4.722288, 12.263127], [1.835064, 4.722288, 20.14657], [4.754064, 4.034712, 3.503759], [4.754064, 4.034712, 11.387202], [4.754064, 4.034712, 19.270645], [5.14568, 5.646384, 5.912582], [5.14568, 5.646384, 13.796025], [3.61132, 2.727384, 5.912582], [3.61132, 2.727384, 13.796025], [3.61132, 2.727384, 21.679468], [0.0, 0.0, 0.0], [5.838, 0.0, 7.883443], [5.838, 0.0, 15.766886], [2.919, 2.919, 7.883443], [2.919, 2.919, 15.766886], [5.838, 0.0, 3.941721], [5.838, 0.0, 11.825164], [5.838, 0.0, 19.708607], [2.919, 2.919, 3.941721], [2.919, 2.919, 11.825164], [2.919, 2.919, 19.708607], [2.947974, 5.646015, 1.970861], [2.947974, 5.646015, 9.854304], [2.947974, 5.646015, 17.737747], [5.809026, 2.727015, 1.970861], [5.809026, 2.727015, 9.854304], [5.809026, 2.727015, 17.737747], [2.890026, 0.191985, 5.912582], [2.890026, 0.191985, 13.796025], [0.028974, 3.110985, 5.912582], [0.028974, 3.110985, 13.796025], [0.028974, 3.110985, 21.679468], [1.255682, 1.661326, 23.437945], [1.257376, 1.657245, 31.686454], [1.25907, 1.653164, 39.934963], [4.1757, 1.257254, 24.045545], [4.177394, 1.253173, 32.294054], [4.179088, 1.249092, 40.542563], [4.175277, 1.258274, 0.303949], [1.663147, 4.578706, 23.437647], [1.664841, 4.574625, 31.686156], [1.666535, 4.570544, 39.934665], [4.583165, 4.174634, 24.045247], [4.584859, 4.170553, 32.293756], [4.586553, 4.166472, 40.542265], [4.582742, 4.175654, 0.303651], [0.405193, 0.041702, 25.804251], [0.406887, 0.037621, 34.05276], [0.408581, 0.03354, 42.301269], [2.521388, 2.961978, 25.812254], [2.523082, 2.957897, 34.060763], [2.524776, 2.953816, 42.309272], [1.293537, 1.633798, 28.170776], [1.295231, 1.629717, 36.419285], [1.296925, 1.625636, 44.667794], [4.19875, 1.289316, 27.562976], [4.200444, 1.285235, 35.811485], [4.202138, 1.281154, 44.059994], [1.64179, 4.542563, 28.168725], [1.643484, 4.538482, 36.417234], [1.645178, 4.534401, 44.665743], [4.547003, 4.198081, 27.560925], [4.548697, 4.194, 35.809434], [4.550391, 4.189919, 44.057943], [5.433653, 5.794258, 21.678941], [5.435347, 5.790177, 29.92745], [5.437041, 5.786096, 38.175959], [5.438735, 5.782015, 46.424468], [3.319152, 2.869901, 29.919447], [3.320846, 2.86582, 38.167956], [3.32254, 2.861739, 46.416465], [5.838423, -0.00102, 23.741596], [5.840117, -0.005101, 31.990105], [5.841811, -0.009182, 40.238614], [2.919423, 2.91798, 23.741596], [2.921117, 2.913899, 31.990105], [2.922811, 2.909818, 40.238614], [2.919, 2.919, 0.0], [5.83927, -0.00306, 27.86585], [5.840964, -0.007141, 36.114359], [5.842658, -0.011222, 44.362868], [2.92027, 2.91594, 27.86585], [2.921964, 2.911859, 36.114359], [2.923658, 2.907778, 44.362868], [2.958977, 5.76245, 25.811224], [2.960671, 5.758369, 34.059733], [2.962365, 5.754288, 42.308242], [5.797601, 2.846505, 25.808629], [5.799295, 2.842424, 34.057138], [5.800989, 2.838343, 42.305647], [2.879869, 0.07351, 21.671968], [2.881563, 0.069429, 29.920477], [2.883257, 0.065348, 38.168986], [2.884951, 0.061267, 46.417495], [0.042939, 2.985374, 29.923072], [0.044633, 2.981293, 38.171581], [0.046327, 2.977212, 46.42009]]}, "structure_after_relaxing_A": {"symbols": ["O", "O", "O", "O", "O", "O", "O", "O", "O", "O", "O", "O", "O", "O", "O", "O", "O", "O", "O", "O", "O", "O", "O", "O", "O", "O", "O", "O", "O", "O", "O", "O", "O", "Sc", "Sc", "Sc", "Sc", "Sc", "Sc", "Sc", "Sc", "Sc", "Sc", "Sc", "Bi", "Bi", "Bi", "Bi", "Bi", "Bi", "Bi", "Bi", "Bi", "Bi", "Bi", "O", "O", "O", "O", "O", "O", "O", "O", "O", "O", "O", "O", "O", "O", "O", "O", "O", "O", "O", "O", "O", "O", "O", "O", "O", "O", "O", "O", "O", "O", "O", "O", "O", "O", "O", "O", "O", "O", "O", "Zr", "Zr", "Zr", "Zr", "Zr", "Zr", "Zr", "Zr", "Zr", "Zr", "Hf", "Hf", "Hf", "Pb", "Pb", "Pb", "Pb", "Pb", "Pb", "Pb", "Pb", "Pb", "Pb", "Pb", "Pb", "Pb"], "cell": [[5.838, 0.0, 0.0], [0.0, 5.838, 0.0], [0.005506, -0.013263, 48.487122]], "positions": [[1.099233, 1.794639, 48.32523], [1.083936, 1.803288, 7.44548], [1.044847, 1.825011, 15.344647], [4.002936, 1.115712, 8.321406], [3.962645, 1.102053, 16.178087], [1.67619, 4.606341, 48.16204], [1.835064, 4.722288, 7.44548], [1.814397, 4.73122, 15.335848], [4.754064, 4.034712, 8.321406], [4.684757, 4.090384, 16.245546], [0.471355, 0.295454, 1.996224], [0.69232, 0.191616, 9.854304], [0.680418, 0.257896, 17.710851], [2.280481, 3.045447, 1.990422], [2.22668, 3.110616, 9.854304], [2.25647, 3.067319, 17.727266], [1.012703, 1.843959, 4.327007], [1.083936, 1.803288, 12.263127], [1.029579, 1.824651, 19.993739], [4.022667, 1.181057, 3.545171], [4.002936, 1.115712, 11.387202], [4.021462, 1.104209, 19.233712], [1.718043, 4.692105, 4.437063], [1.835064, 4.722288, 12.263127], [1.647356, 4.585028, 20.106054], [4.468883, 4.268793, 3.446119], [4.754064, 4.034712, 11.387202], [4.790021, 3.961267, 19.468936], [5.119179, 5.653144, 5.948621], [5.14568, 5.646384, 13.796025], [3.599467, 2.731283, 5.923833], [3.61132, 2.727384, 13.796025], [3.489226, 2.927669, 21.712968], [0.021067, -0.085648, -0.054098], [5.838, 0.0, 7.883443], [5.81687, -0.017906, 15.753669], [2.919, 2.919, 7.883443], [2.939655, 2.94445, 15.769453], [5.810668, -0.022463, 3.977271], [5.838, 0.0, 11.825164], [5.845512, 0.03705, 19.702661], [2.925244, 2.947677, 3.953017], [2.919, 2.919, 11.825164], [2.856884, 2.866235, 19.731327], [3.195614, 5.595003, 2.005975], [2.947974, 5.646015, 9.854304], [2.962258, 5.669458, 17.689983], [5.958092, 2.461875, 1.911941], [5.809026, 2.727015, 9.854304], [5.902079, 2.647603, 17.786129], [2.8933, 0.178549, 5.897023], [2.890026, 0.191985, 13.796025], [0.049135, 3.098857, 5.932531], [0.028974, 3.110985, 13.796025], [-0.090353, 3.319071, 21.47006], [1.329041, 1.593656, 23.424382], [1.257376, 1.657245, 31.686454], [1.246374, 1.675506, 39.942882], [4.229105, 1.29899, 24.10431], [4.177394, 1.253173, 32.294054], [4.209028, 1.290726, 40.539343], [4.134237, 1.281378, 0.451709], [1.629806, 4.530221, 23.410076], [1.664841, 4.574625, 31.686156], [1.673856, 4.593932, 39.939192], [4.532287, 4.233072, 24.104343], [4.584859, 4.170553, 32.293756], [4.548058, 4.209155, 40.527939], [4.442578, 4.279702, 0.409644], [0.411265, -0.149305, 25.819773], [0.406887, 0.037621, 34.05276], [0.407813, 0.119842, 42.291087], [2.555302, 3.015261, 25.825667], [2.523082, 2.957897, 34.060763], [2.517898, 3.034337, 42.291457], [1.342272, 1.587944, 28.182547], [1.295231, 1.629717, 36.419285], [1.298707, 1.635599, 44.576682], [4.226133, 1.304654, 27.590088], [4.200444, 1.285235, 35.811485], [4.28398, 1.376465, 44.020671], [1.615772, 4.507174, 28.209933], [1.643484, 4.538482, 36.417234], [1.634791, 4.541368, 44.607427], [4.522928, 4.22498, 27.562764], [4.548697, 4.194, 35.809434], [4.451805, 4.281983, 44.07717], [5.392974, 5.587204, 21.722754], [5.444657, 5.712671, 29.931304], [5.437041, 5.786096, 38.175959], [5.544145, 6.052072, 46.405192], [3.335795, 2.923676, 29.928708], [3.320846, 2.86582, 38.167956], [3.213465, 2.98282, 46.40977], [5.843453, 0.068669, 23.785205], [5.840117, -0.005101, 31.990105], [5.830872, -0.029993, 40.231134], [2.903904, 2.902385, 23.765827], [2.921117, 2.913899, 31.990105], [2.928883, 2.896114, 40.224341], [2.900164, 2.8961, -0.028922], [5.848283, 0.039585, 27.878658], [5.840964, -0.007141, 36.114359], [5.820139, -0.074942, 44.354483], [2.916355, 2.905467, 27.878225], [2.921964, 2.911859, 36.114359], [2.920218, 2.850958, 44.319576], [2.996471, 5.726241, 25.825929], [2.960671, 5.758369, 34.059733], [2.92987, 5.623275, 42.29278], [5.760208, 3.068239, 25.805765], [5.799295, 2.842424, 34.057138], [5.819123, 2.669868, 42.293678], [2.825224, 0.014086, 21.73874], [2.868909, 0.024377, 29.9164], [2.883257, 0.065348, 38.168986], [2.840076, -0.25593, 46.390681], [0.028368, 3.061702, 29.929342], [0.044633, 2.981293, 38.171581], [0.036651, 2.633247, 46.36897]]}}, "run_times": ["r²SCAN relaxation of a strained layer in the DFT code, 4 runs (20 atoms): 49 to 183 s each on 16 vCPUs (AMD EPYC, Intel Xeon).", "r²SCAN bands and permittivity of a strained layer in the DFT code, 2 runs (20 atoms): 91 to 171 s each on 16 vCPUs (AMD EPYC, Intel Xeon).", "r²SCAN, HSE06, dielectric-dependent hybrid and spin–orbit levels of a strained layer in the DFT code, 2 runs (20 atoms): 296 to 377 s each on 16 vCPUs (Intel Xeon).", "r²SCAN relaxation of the superlattice (120 atoms): 651 s on 16 vCPUs (Intel Xeon)."]}